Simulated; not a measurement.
{"formula": "Ba2Zn2O2TeSe", "space_group": "P3m1", "property": "Pockels effect", "method": {"name": "r²SCAN perturbation theory for χ⁽²⁾, the Raman tensors, the Born charges and the vibrations at Γ, in a clamped cell at 0 K and at low optical frequency", "program": "The DFT code, with our own scripts for combining those by Veithen, Gonze and Ghosez's formula", "known_error": "In our tests on three crystals whose gaps in r²SCAN are under 1.5 eV, CdSe's r was 0.9 times the measured one, GaAs's 1.4 times, and CuCl's had the wrong sign."}, "notes": ["r is in Voigt's notation, with x along a and z along c. Symmetry gives the entries that aren't listed, and all change sign in the inverted crystal.", "Each largest value is over all polarisations of the light and directions of the field. The field's sense, which isn't given, is the one that makes r positive, and its parts' signs follow that.", "A field E changes the refractive index n by −n³rE/2.", "r²SCAN can make the gap of an oxide of Zn far too narrow and the electrons' response too large, as in our tests it made ZnO's d₃₃ three times what Zu et al. (arXiv:2304.14532) measured.", "The values leave out spin–orbit coupling.", "The remaining notes are on the crystal's structure and ground state.", "The gap of an oxide of Zn, Cd, In or tetravalent Sn in r²SCAN is often half the real one.", "With spin–orbit coupling a gap in r²SCAN is usually too narrow, so it needn't be nearer the real one than the gap without."], "structure": {"cell": {"a": 4.248, "c": 12.517}, "sites": [["Ba", "1a", 0, 0, 0], ["Ba", "1b", "1/3", "2/3", 0.4819], ["Zn", "1c", "2/3", "1/3", 0.2711], ["Zn", "1c", "2/3", "1/3", 0.7892], ["O", "1c", "2/3", "1/3", 0.4217], ["O", "1c", "2/3", "1/3", 0.9403], ["Te", "1a", 0, 0, 0.7044], ["Se", "1b", "1/3", "2/3", 0.2038]], "relaxed_in": "r²SCAN", "starting_structure": "a calculated one from the Open Quantum Materials Database"}, "values": {"largest_r_pm_per_V": 3.17, "largest_n3r_pm_per_V": 29.2, "largest_n3r_over_the_permittivity_along_the_field_pm_per_V": 3.41, "of_the_largest_r": {"light_polarised": "along c", "field": "along c", "electrons_part_pm_per_V": 1.16, "ions_part_pm_per_V": 2.01, "clamped_permittivity_along_the_field": 8.56, "vibrations_that_give_most": [{"frequency_cm-1": 121, "part_pm_per_V": 1.08, "kinetic_energy": "50% on Se and 44% on Ba"}, {"frequency_cm-1": 108, "part_pm_per_V": 0.96, "kinetic_energy": "56% on Ba and 43% on Te"}]}, "r_pm_per_V": {"r33": -3.17, "r51": -0.29, "r13": -0.24, "r22": 0.16}, "electrons_parts_pm_per_V": {"r33": -1.16, "r51": 0.07, "r13": 0.05, "r22": -0.17}, "ions_parts_pm_per_V": {"r33": -2.01, "r51": -0.35, "r13": -0.29, "r22": 0.33}, "refractive_indices_for_light_polarised": {"across c": 2.384, "along c": 2.095}}, "ground_state": {"method": "r²SCAN", "program": "dft", "energy_above_hull_meV_per_atom": 43, "magnetic_order": "none"}, "notes_on_the_results": {"notes": ["The electrons' response keeps r²SCAN's own gap, which is about 1.5 eV on its k-mesh, though a mesh can miss the band edges. The cell is clamped, as above its acoustic resonances, so the part that a piezoelectric strain adds is left out.", "The product n³r is largest for about the same light and field as r.", "The ratio of n³r to the clamped permittivity along the field is largest for about the same light and field as r."]}, "run_times": {"this_property": ["r²SCAN DFPT Raman tensors and χ⁽²⁾ with their ground state (8 atoms, 72 k-points, 400-point k-mesh for the density and further k-points of its own for the field's response): 2.8 min on 16 vCPUs (AMD EPYC).", "r²SCAN DFPT Γ-point phonons, permittivity and Born charges with their ground state (8 atoms, 144 k-points, further k-points of its own for the field's response): 42 s on 16 vCPUs (AMD EPYC).", "Together these used 56 vCPU-minutes."]}}